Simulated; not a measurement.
{"formula": "AuSnTe", "space_group": "P2_13", "property": "vacancy", "of": {"defect": "Sn vacancy", "charge": 0}, "method": {"name": "r²SCAN+rVV10 supercell, relaxed in a fixed cell", "program": "dft", "known_error": "In 25 pure metals the vacancy's energy was 0.3 eV from the measured one on average and up to 1.1 eV off; no alloy or metallic compound was checked, and of magnetic compounds only two oxides, whose O vacancies were 0.3 and 0.9 eV too high."}, "notes": ["It is in a supercell of 48 atoms that repeats every 11.7 Å.", "Its cell was run without spin, so no moment was looked for.", "In the compound the chemical potential of Sn is at most its element's, and wherever it is lower, the vacancy costs less by as much.", "The values leave out spin–orbit coupling."], "caution": "Some of these results are doubtful; see the notes after them.", "values": {"formation_energy_with_its_atom_put_in_its_element_eV": 1.36, "the_same_with_no_atom_moved_eV": 1.71, "element_as": "grey Sn (space group Fd-3m)", "change_of_net_moment_muB": null}, "structure": {"cell": {"a": 6.768}, "sites": [["Au", "4a", 0.259, 0.259, 0.259], ["Sn", "4a", 0.8714, 0.8714, 0.8714], ["Te", "4a", 0.6219, 0.6219, 0.6219]], "relaxed_in": "r²SCAN+rVV10", "starting_structure": "a guess, made by putting other elements into another crystal's structure, and relaxing or resizing it with learned potentials"}, "ground_state": {"method": "r²SCAN+rVV10", "program": "dft", "energy_above_hull_meV_per_atom": 0, "magnetic_order": "none"}, "notes_on_the_results": {"notes": ["The energy with no atom moved is rough, since it adds the gain by relaxing as found on the relaxation's coarser k-points.", "Relaxing moves the nearest atoms: 3 Au by 0.12 Å outwards; 1 Te by 0.29 Å inwards.", "The final run's finer k-points lowered the vacancy's energy by 0.11 eV, which is included. A learned potential (PET-OMat) gave DFT its first guess, and found no other low minimum by pushing the atoms around this vacancy.", "The remaining notes are on the crystal's structure and ground state.", "Learned potentials relaxed some other structures of this formula and put them higher, and DFT didn't calculate them, so one may still be lower."]}, "run_times": {"this_property": ["The learned potential PET-OMat, relaxations of a supercell with a vacancy (47 atoms, 1 defect position): 38 s on 16 vCPUs (AMD EPYC).", "r²SCAN+rVV10 relaxation in a fixed cell, 2 runs (3×3×3 k-mesh, 5 steps): 36 s (47 atoms) and 53 s (48 atoms) on 16 vCPUs.", "r²SCAN+rVV10 single point, 3 runs: from 17 s (12 atoms, 500 k-points) to 2.3 min (47 atoms, 5×5×5 k-mesh) on 16 vCPUs (Intel Xeon), summing to 3.5 min.", "r²SCAN+rVV10 single point (12 atoms, 108 k-points): 16 s on 4 vCPUs (Intel Xeon).", "Together these used 91 vCPU-minutes.", "Its runs, timed or not, include those on the perfect crystal, but not any shared ones behind its element's energy."]}}